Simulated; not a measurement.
{"formula": "MoZn7", "space_group": "Fm-3m", "property": "electric field gradients and quadrupole couplings", "method": {"name": "r²SCAN", "program": "dft", "known_error": "In our tests on 74 crystals, 83 quadrupole couplings of various elements lay typically 10% from the measured ones, and within 25% four times in five, though small ones can be far off."}, "notes": ["The gradients are for atoms at rest. Vzz is the tensor's principal value of largest size. A coupling is the size of eQVzz/h, for the isotope's tabulated quadrupole moment Q (Stone, IAEA, INDC(NDS)-0833, 2021). A site's number counts its element's sites in the structure's order."], "values": {"sites": {"Mo": {"Vzz_1e21_V_per_m2": 0.0}, "Zn1": {"Vzz_1e21_V_per_m2": 0.0}, "Zn2": {"Vzz_1e21_V_per_m2": -9.11, "asymmetry": 0.16, "Vzz_axis": "along ⟨110⟩ (towards a neighbouring Mo)", "isotope": "67Zn", "quadrupole_coupling_size_MHz": 26.9, "highest_NQR_line_MHz": 8.02}}}, "structure": {"cell": {"a": 7.703}, "sites": [["Mo", "4a", 0, 0, 0], ["Zn", "4b", 0.5, 0.5, 0.5], ["Zn", "24d", 0, 0.25, 0.25]], "relaxed_in": "r²SCAN", "starting_structure": "a calculated one from the Materials Project"}, "ground_state": {"method": "r²SCAN", "program": "dft", "energy_above_hull_meV_per_atom": 23, "magnetic_order": "none"}, "run_times": {"this_property": ["r²SCAN single point with electric field gradients, 2 runs (8 atoms): 14 s (12×12×12 k-mesh) and 21 s (15×15×15 k-mesh) on 4 vCPUs (Intel Xeon)."]}}